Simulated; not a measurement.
{"formula": "CaLaPd4Ga2", "space_group": "P-6m2", "property": "plasma frequency and Fermi velocity", "method": {"name": "r²SCAN", "program": "The DFT code and BoltzTraP2 26.3.1", "known_error": "In our tests on 28 metals, its plasma frequencies missed the measured ones by 13% in the median and were mostly too high, most of all in the magnets Fe and FeSn, at 1.7 and 2.6 times the measured."}, "notes": ["BoltzTraP2 interpolated the bands from 288 irreducible k-points. The sums over the Fermi surface are at 300 K, without spin–orbit coupling. The plasma frequency is Drude's, unscreened. All electrons are taken to have one mean free path λ, which isn't calculated. Correlations that make electrons heavier are left out."], "structure": {"cell": {"a": 4.387, "c": 9.578}, "sites": [["Ca", "1a", 0, 0, 0], ["La", "1d", "1/3", "2/3", 0.5], ["Pd", "2g", 0, 0, 0.3128], ["Pd", "2h", "1/3", "2/3", 0.1803], ["Ga", "2i", "2/3", "1/3", 0.2424]], "relaxed_in": "r²SCAN", "starting_structure": "a calculated one from the Open Quantum Materials Database"}, "values": {"plasma_frequency_eV": 5.12, "rms_fermi_velocity_1e5_m_per_s": 6.59, "resistivity_times_mean_free_path_1e-16_ohm_m2": 13.0, "lowest_plasma_frequency_eV": 4.23, "highest_plasma_frequency_eV": 5.51, "resistivity_times_mean_free_path_along_best_axis_1e-16_ohm_m2": 11.3, "resistivity_times_mean_free_path_along_worst_axis_1e-16_ohm_m2": 18.7}, "ground_state": {"method": "r²SCAN", "program": "dft", "energy_above_hull_meV_per_atom": 46, "magnetic_order": "none"}, "notes_on_the_results": {"notes": ["The plasma frequency is 5.51 eV in the ab plane and 4.23 along c, with a root mean square of 5.12. On their own k-mesh, these sums have 0.46 states per eV and atom at the Fermi level.", "The resistivity times λ is 11.3 × 10⁻¹⁶ Ω m² in the ab plane and 18.7 along c, with a harmonic mean of 13.0."]}, "run_times": {"this_property": ["r²SCAN single point with band energies, 2 runs (8 atoms, 324 k-points): 21 s (bands at 48 k-points) and 29 s (bands at 108 k-points) on 4 vCPUs (AMD EPYC).", "r²SCAN single point with band energies, 3 runs (8 atoms, 324 k-points): from 16 s (bands at 288 k-points) to 22 s (bands at 320 k-points) on 16 vCPUs (AMD EPYC), summing to 59 s.", "BoltzTraP2, band interpolation and Boltzmann transport, 3 runs (8 atoms, 5 bands): from 9 s (48 irreducible k-points) to 10 s (288 irreducible k-points) on 4 vCPUs (AMD EPYC), summing to 28 s.", "Together these used 21 vCPU-minutes."]}}